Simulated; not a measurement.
{"formula": "Sr5Mg4Ga4", "space_group": "I4/m", "property": "Bader charges", "method": {"name": "r²SCAN, with Bader's analysis of the density", "program": "our DFT code", "known_error": "In our tests on over 100 crystals, our DFT code's and VASP's mean charges of an element differed by 0.01 e in the median, and by about 0.3 e at most, in perchlorates, where our DFT code's match a calculation with all the electrons."}, "notes": ["Sites are numbered by element in the order of the structure's list, and are given only where an element's atoms differ by 0.05 e or more.", "A Bader charge is not an oxidation state: in a salt it's usually smaller, and in an alloy it also counts how the atoms share the space.", "Our own script averages the atoms' charges, and gives any maximum of the density on a bond between two like atoms of a non-metal or metalloid to those atoms.", "Electrons between the atoms, as in an electride, count as an atom's unless the density has a maximum there."], "caution": "The crystal's structure or ground state is in some doubt; see the notes after the results.", "structure": {"cell": {"a": 12.656, "c": 4.71}, "sites": [["Sr", "2a", 0, 0, 0], ["Sr", "8h", 0.2937, 0.3645, 0], ["Mg", "8h", 0.1053, 0.5718, 0], ["Ga", "8h", 0.0501, 0.2659, 0]], "relaxed_in": "r²SCAN", "starting_structure": "a calculated one from the Alexandria database"}, "values": {"mean_charges_e": {"Sr": 1.17, "Mg": 1.13, "Ga": -2.55}, "charges_of_unlike_sites_e": {"Sr1": 0.9, "Sr2": 1.24}, "mean_basin_volumes_Å3": {"Sr": 24.5, "Mg": 12.0, "Ga": 50.6}, "electrons_outside_the_atoms_per_formula_unit": 0.19}, "ground_state": {"method": "r²SCAN", "program": "our DFT code", "energy_above_hull_meV_per_atom": 43, "magnetic_order": "ferromagnetic", "kind_of_order_is_decided_in_this_method": false}, "notes_on_the_results": {"notes": ["The density has maxima away from the nuclei, whose 0.19 electrons per formula unit belong to no atom.", "The remaining notes are on the crystal's structure and ground state.", "The magnetic order is undecided, since no order with opposed spins was tried. DFT often gives a metal weak moments that the real one lacks, so this one's may not be real."]}, "run_times": {"this_property": ["Our DFT code, r²SCAN single point with Bader charges, 2 runs (13 atoms, 324 k-points, spin-polarised): 87 s each on 16 vCPUs (AMD EPYC)."]}}